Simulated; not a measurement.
{"formula": "Sc3Pt2CuIn3", "space_group": "P-62m", "property": "plasma frequency and Fermi velocity", "method": {"name": "r²SCAN", "program": "The DFT code and BoltzTraP2 26.3.1", "known_error": "In our tests on 28 metals, its plasma frequencies missed the measured ones by 13% in the median and were mostly too high, most of all in the magnets Fe and FeSn, at 1.7 and 2.6 times the measured."}, "notes": ["BoltzTraP2 interpolated the bands from 660 irreducible k-points. The sums over the Fermi surface are at 300 K, without spin–orbit coupling. The plasma frequency is Drude's, unscreened. All electrons are taken to have one mean free path λ, which isn't calculated. Correlations that make electrons heavier are left out."], "values": {"plasma_frequency_eV": 3.85, "rms_fermi_velocity_1e5_m_per_s": 5.26, "resistivity_times_mean_free_path_1e-16_ohm_m2": 18.9, "lowest_plasma_frequency_eV": 2.53, "highest_plasma_frequency_eV": 5.64, "resistivity_times_mean_free_path_along_best_axis_1e-16_ohm_m2": 10.0, "resistivity_times_mean_free_path_along_worst_axis_1e-16_ohm_m2": 33.9}, "structure": {"cell": {"a": 7.584, "c": 3.4}, "sites": [["Sc", "3f", 0.4039, 0, 0], ["Pt", "2d", "1/3", "2/3", 0.5], ["Cu", "1a", 0, 0, 0], ["In", "3g", 0.7356, 0, 0.5]], "relaxed_in": "r²SCAN", "starting_structure": "a calculated one from the Open Quantum Materials Database"}, "ground_state": {"method": "r²SCAN", "program": "dft", "energy_above_hull_meV_per_atom": 0, "magnetic_order": "none"}, "notes_on_the_results": {"notes": ["The plasma frequency is 2.53 eV in the ab plane and 5.64 along c, with a root mean square of 3.85. On their own k-mesh, these sums have 0.39 states per eV and atom at the Fermi level.", "The resistivity times λ is 33.9 × 10⁻¹⁶ Ω m² in the ab plane and 10.0 along c, with a harmonic mean of 18.9."]}, "run_times": {"this_property": ["r²SCAN single point with band energies, 2 runs (9 atoms, 324 k-points): 24 s (bands at 56 k-points) and 31 s (bands at 120 k-points) on 4 vCPUs (AMD EPYC).", "r²SCAN single point with band energies, 5 runs (9 atoms, 324 k-points): from 17 s (bands at 266 k-points) to 24 s (bands at 660 k-points) on 16 vCPUs (AMD EPYC), summing to 1.7 min.", "BoltzTraP2, band interpolation and Boltzmann transport, 4 runs (9 atoms, 5 bands): from 6 s (266 irreducible k-points) to 9 s (660 irreducible k-points) on 4 vCPUs (Intel Xeon), summing to 31 s.", "Together these used 33 vCPU-minutes."]}}